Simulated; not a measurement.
{"formula": "EuNiAtO6", "space_group": "P312", "property": "effective masses", "method": {"name": "r²SCAN+U without spin–orbit coupling or phonons, as the bare bands' conductivity masses, averaged over each edge's carriers at 300 K", "program": "The DFT code and BoltzTraP2 26.3.1", "known_error": "Our tests don't cover masses that fail their checks, or that are from a gap under 0.1 eV."}, "notes": ["These masses can depend strongly on the U, and with the same U two codes differed by a quarter in one of our tests. Real carriers in such a crystal may hop as small polarons, which are left out.", "The remaining notes are on the crystal's structure and ground state.", "Nearly all the compounds of At from which the hull is built are copies of like elements' compounds, so a missing competing phase is likelier than usual.", "Beside the open 4f shell of trivalent Ce, Eu or Yb, the gap in r²SCAN+U usually opens at the 4f levels, and was 4 to 8 times too narrow in our tests on five oxides.", "r²SCAN+U can choose the wrong magnetic order, or give one to a crystal that really has none."], "caution": "Some of these results are doubtful; see the notes after them.", "values": {"electron_mass_mₑ": null, "hole_mass_mₑ": null}, "structure": {"cell": {"a": 5.258, "c": 5.054}, "sites": [["Eu", "1a", 0, 0, 0], ["Ni", "1d", "1/3", "2/3", 0.5], ["At", "1f", "2/3", "1/3", 0.5], ["O", "6l", 0.3632, 0.0065, 0.721]], "relaxed_in": "r²SCAN+U (U = 2.4 eV on Ni)", "starting_structure": "a guess, made by putting other elements into another crystal's structure, with its cell estimated from like compounds, by learned potentials and a fit to DFT's volumes"}, "ground_state": {"method": "r²SCAN+U", "program": "dft", "energy_above_hull_meV_per_atom": 46, "magnetic_order": "ferromagnetic"}, "notes_on_the_results": {"notes": ["Carrier masses, by BoltzTraP2 on the DFT code's bands in r²SCAN+U without spin–orbit coupling, whose gap is 0.09 eV. They are averaged over the carriers in all of a band edge's valleys at 300 K, with one relaxation time, and over magnetic domains. Below, k is in the reciprocal axes of the conventional cell. The figures in these notes are only a guide, and aren't given as values.", "Electrons, whose edge lies at a point near k = (0.4, −0.2, 0.2): 4.64 mₑ in the ab plane and 3.75 along c, with a harmonic mean of 4.30. Their density-of-states mass, that of one band with both spins which would hold as many carriers as all their valleys do, is 3.88 mₑ. At the edge's own wavevector, the next band of its spin lies 1.29 eV higher. Among the states within 0.1 eV of the edge, that vertical distance falls to about 0.92 eV. The other spin's edge lies about 0.86 eV higher.", "Holes, whose edge lies at a point near k = (0.37, 0.25, 0.2): 1.99 mₑ in the ab plane and 3.73 along c, with a harmonic mean of 2.36. Their density-of-states mass, that of one band with both spins which would hold as many carriers as all their valleys do, is 2.88 mₑ. At the edge's own wavevector, the next band of its spin lies 0.39 eV lower. Among the states within 0.1 eV of the edge, that vertical distance falls to about 0.14 eV. The other spin's edge lies about 0.61 eV lower.", "With a gap under 0.1 eV the masses are unsure, since a slight error in the levels could close it, or change a light mass greatly.", "The remaining notes are on the crystal's structure and ground state.", "r²SCAN puts Eu's filled 4f levels too high, which narrows the gap of a compound of divalent Eu or closes it, and its volume can be 5% too small. It also binds trivalent Eu too weakly, by about 0.6 eV for each Eu atom beyond its usual error, in our test against measurement. Spin–orbit coupling, left out unless a result names it, is strong in At. In our r²SCAN tests it raised four astatides' formation energies by 0.2 eV per At atom, lowered KAtF₄'s by as much, and narrowed the astatides' gaps by up to 0.9 eV.", "Its Eu has a moment of about 6 μB, which marks it as trivalent, or nearly so. The real trivalent ion has no moment in its ground state, since its orbital moment, which is left out here, cancels its spin. r²SCAN+U also puts its one empty majority-spin 4f level at or just above the Fermi level, which closes any real gap or makes it far too narrow.", "A distortion to a lower symmetry strains the crystal by up to 0.9% and shifts atoms by up to 0.02 Å, which is averaged out in the structure that is given."]}, "run_times": {"this_property": ["r²SCAN+U single point with band energies, 6 runs (9 atoms, 300 k-points, spin-polarised): from 51 s (bands at 1 k-point) to 1.7 min (bands at 320 k-points) on 16 vCPUs, summing to 7.4 min.", "BoltzTraP2, band interpolation and Boltzmann transport (9 atoms, 3 bands, 633 irreducible k-points): 10 s on 4 vCPUs (Intel Xeon).", "Together these used 2.0 vCPU-hours."]}}